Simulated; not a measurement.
{"formula": "LuNi2B2C", "space_group": "I4/mmm", "property": "relaxed structure and ground state", "method": {"name": "LAK", "program": "VASP 6.6.1", "in_general": "The crystal is relaxed with density functional theory in VASP, a plane-wave PAW code, using LAK, a meta-GGA functional, with spin. DFT starts from a learned potential's guess (PET-MAD or PET-OMat) where that lies near the starting structure, and from the starting structure too where the guess goes far. A few collinear magnetic orders are tried wherever a moment survives, and the relaxation keeps the starting symmetry unless such an order lowers it. All this is at 0 K, for perfectly ordered crystals, without zero-point energy, spin–orbit coupling, a Hubbard U or long-range dispersion forces. VASP gives the energies, forces and stresses, and our own optimiser moves the atoms and the cell, with the stress corrected for the finite cutoff."}, "values": {"volume_Å3_per_atom": 10.73, "density_g_per_cm3": 8.41, "formation_energy_eV_per_atom": -0.424, "band_gap_eV": 0.0, "magnetic_order": "none"}, "structure": {"cell": {"a": 3.476, "c": 10.656}, "sites": [["Lu", "2a", 0, 0, 0], ["Ni", "4d", 0, 0.5, 0.25], ["B", "4e", 0, 0, 0.3607], ["C", "2b", 0, 0, 0.5]], "relaxed_in": "LAK", "starting_structure": "a calculated one from the Materials Project", "before_relaxation": {"space_group": "I4/mmm", "cell": {"a": 3.466, "c": 10.546}, "sites": [["Lu", "2a", 0, 0, 0], ["Ni", "4d", 0, 0.5, 0.25], ["B", "4e", 0, 0, 0.359], ["C", "2b", 0, 0, 0.5]]}}, "notes_on_the_results": {"notes": ["Relaxed LuNi₂B₂C: space group I4/mmm, 6 atoms in the primitive cell, 10.73 Å³ per atom, 8.41 g/cm³", "Neighbours: Lu has 4 C at 2.46 Å, 8 B at 2.87 Å, 8 Ni at 3.18 Å and 4 Lu at 3.48 Å. Ni has 4 B at 2.10 Å, 4 Ni at 2.46 Å and 4 Lu at 3.18 Å [NiB₄ tetrahedron]. B has 1 C at 1.48 Å, 4 Ni at 2.10 Å and 4 Lu at 2.87 Å. C has 2 B at 1.48 Å (180° apart) and 4 Lu at 2.46 Å.", "Formation energy: −0.424 eV per atom, from hcp Lu (space group P6_3/mmc, ferromagnetic in LAK, unlike the real metal), ferromagnetic fcc Ni (space group Fm-3m), α-rhombohedral B (space group R-3m) and graphite (space group P6_3/mmc).", "Magnetism: no moments. No lower state came from starting with parallel spins.", "Band gap (LAK): none, so it is a metal. The density of states at the Fermi level, averaged over about 0.1 eV, is 0.57 per eV per atom."]}, "run_times": {"this_calculation": ["VASP, LAK single point, 4 runs (6 atoms): from 69 s (72 k-points, spin-polarised, light settings) to 2.9 min (800 k-points) on 4 vCPUs (Intel Xeon), summing to 7.9 min.", "The learned potential PET-OMat, finite-difference Hessian to precondition DFT's relaxation, 2 runs (6 atoms): 4 to 5 s each on 4 vCPUs (AMD EPYC).", "VASP, LAK relaxation (6 atoms, 288 k-points, 3 steps): 4.4 min on 4 vCPUs (Intel Xeon).", "VASP, LAK relaxation (6 atoms, 800 k-points, 3 steps): 4.0 min on 16 vCPUs (AMD EPYC).", "VASP, LAK single point with band energies (6 atoms, 800 k-points, bands at 172 k-points): 3.8 min on 16 vCPUs (AMD EPYC).", "Together these used 2.9 vCPU-hours."]}}